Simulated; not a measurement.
{"material": "amorphous Er₀.₈Ti₀.₂O₀.₉₇N₀.₄₂ on Ge", "family": "amorphous insulators on silicon, germanium and other cubic channels", "design": {"channel": "Ge", "host": "Er", "guest": "Ti", "share": 0.2, "nitrogen": 0.3}, "what": "band alignment of amorphous Er₀.₈Ti₀.₂O₀.₉₇N₀.₄₂ and Ge(001), as the mean of 10 stacks", "method": "A stack is periodic, with two abrupt interfaces on Ge(001), and has no native oxide, interlayer, hydrogen or fixed charge. The insulator has just enough extra anions to take the electrons of the faces' cut bonds. The insulator was melted and quenched between the faces by the learned potential PET-MAD, with every mass set to 25 u, under restraints that keep the channel whole, its back bonds free of anions, the anions apart and the film unpolarised. Then r²SCAN relaxed it for up to about eight steps at one k-point, with the channel's inner planes held, and lined up the two sides by the potentials at their atoms. The insulator's edges are medians over 6 cells of the glass alone, which PET-MAD quenched and r²SCAN relaxed. They are from PBE0 with 1/ε∞ of exact exchange, in one snapshot of PET-MAD's zero-point and 300 K vibrations. The channel's edges are HSE06's at r²SCAN's lattice, with the valence edge raised as spin–orbit coupling raises r²SCAN's. The code is our DFT code, but for the channel's lattice and spin–orbit shift and the glass's ε∞, which are VASP's. The optical permittivity is from r²SCAN in VASP.", "check_against_measurements": {"summary": "This method failed its check, against internal photoemission from one group on 12 channels and photoemission from seven groups on silicon. Between channels, a change in the insulator's conduction edge over the channel's valence edge was 0.68 eV off (root mean square), where 0.5 was allowed and predicting no change gives 0.70. A change of insulator was 0.69 eV off for electrons, against 0.64, and 0.87 for holes, against 0.92. Without silica, both were about twice as far off as predicting no change. Against internal photoemission, the conduction edges of insulators other than silica lay 0.5 eV too low on silicon, on average, and 0.5 eV too high on germanium. Barriers for holes were 0.7 eV too high on average, and Al₂O₃'s and HfO₂'s on silicon 0.9 to 2.3 eV too high. Nine of the alloy channels weren't compared, SiGe among them. The channel's gap, which the barrier for electrons subtracts, is unchecked, as are the density, the permittivity and the bonds.", "properties": {}}, "known_limit": "Where our DFT code holds a lanthanide's 4f shell in the core, it uses pslibrary's PAW files with an added f projector. That projector was set by agreement with VASP, so a repeat in VASP isn't wholly independent.", "caveats": ["The potential feels no long-range field, and it sets where the ions near the interface end up, and so the interface's dipole. Melting eight pairs again in r²SCAN moved their mean barriers by up to 0.7 eV, and the standard errors leave that out.", "A stack has a gap if r²SCAN gives it over 0.3 eV at its one k-point. The others are averaged in, and the mean is unsound if they are the majority.", "The learned potential treated Er as Y. DFT has Er with its 4f shell in the core, so the edges leave out any 4f levels.", "By our own rule, a cell is partly crystallised if its cations' strongest Bragg peak is over half a perfect crystal's. Glassy ones have 0.15 to 0.4 of it, and some lie between.", "The hybrid's gaps of these glasses can miss those of real films by about 2 eV either way. Silica's is 9.9 eV against a measured 8.9 (Afanas'ev and Stesmans, 2000)."], "percent_of_stacks_with_a_gap": 40.0, "channel_gap_ev": 0.618, "values": {"electron_barrier_ev": null, "hole_barrier_ev": null, "insulator_gap_ev": 4.176, "density_g_cm3": 7.825, "optical_permittivity": 4.629}, "standard_errors_of_sampling": {"electron_barrier_ev": 0.139, "hole_barrier_ev": 0.096, "insulator_gap_ev": 0.116, "density_g_cm3": 0.096, "optical_permittivity": 0.036}, "standard_deviation_between_stacks_ev": 0.251, "with_the_glass_edges_from": {"r2scan": {"electron_barrier_ev": null, "hole_barrier_ev": null}, "hse06": {"electron_barrier_ev": null, "hole_barrier_ev": null}, "dielectric_dependent_pbe0_at_rest": {"electron_barrier_ev": null, "hole_barrier_ev": null}}, "partly_crystallised_but_counted_with_the_rest": {"stacks": "1 of 10", "cells_of_the_glass": "0 of 6"}, "definitions": "The barrier for holes is the channel's valence edge less the insulator's, and that for electrons is the insulator's conduction edge less the channel's. By our own rule, the glass's valence edge passes over one filled level for every 20 anions, which in oxides usually puts it 0.2 to 0.7 eV under the highest, and with nitrogen can put it further. Its conduction edge passes over up to as many empty levels that are spread over fewer than ten atoms.", "notes_on_the_results": {"why_null": "Most of this design's stacks have no gap, so charge can cross their interfaces and pin the line-up. The mean barriers are left null, as are those of each stack with no gap."}, "run_times": ["r²SCAN and HSE06 on the channel's crystal in our DFT code (8 atoms): 44 s on 16 vCPUs (Intel Xeon).", "melt, quench and vibrations of the glass with PET-MAD, 6 runs (103 atoms): 1,986 to 2,089 s each on 4 vCPUs (AMD EPYC).", "r²SCAN relaxation of the glass in our DFT code, 6 runs (103 atoms): 227 to 1,022 s each on 16 vCPUs (AMD EPYC, Intel Xeon).", "levels of the glass in our DFT code, once with HSE06 and twice with dielectric-dependent PBE0, 6 runs (103 atoms): 323 to 1,323 s each on 16 vCPUs (AMD EPYC, Intel Xeon).", "melt and quench of the insulator on the channel with PET-MAD, 10 runs (231 atoms): 591 to 1,296 s each on 16 vCPUs (AMD EPYC, Intel Xeon).", "r²SCAN relaxation of the stack in our DFT code, 10 runs (231 atoms): 467 to 836 s each on 16 vCPUs (AMD EPYC, Intel Xeon)."]}